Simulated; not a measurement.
{"formula": "La4Ni3O10", "space_group": "I4/mmm", "property": "relaxed structure and formation energy", "method": {"name": "r²SCAN+U (U = 2.4 eV on Ni)", "program": "dft", "known_error": "On oxides and halides with a U in our tests, it missed measured formation enthalpies by 0.03 eV per atom and volumes by 1% on average. Its competing phases and elements may have used any of our builds. Put on one zero, their energies agreed within 0.13 meV per atom in nine of ten, but about one magnetic run in fifty ended in another state."}, "notes": ["The hull is built from a list of measured and predicted phases of these elements, in the same method. Most of those were relaxed by a learned potential and then loosely by DFT, which in a few left the potential's cell as it was.", "The energies of the metals with a U, and of O₂, F₂ and Cl₂, each have a shift that is fitted to measured formation enthalpies.", "The states at the Fermi level are averaged over about 0.1 eV.", "A label such as La1 counts that element's sites, in the structure's order.", "The formation energy is relative to double hcp La, Ni's fitted energy and O₂'s fitted energy.", "A real form can lie above another if it is made at high pressure or temperature. DFT can also misrank two forms, as r²SCAN puts rutile above anatase, and hcp Co above bcc.", "r²SCAN+U can choose the wrong magnetic order, or give one to a crystal that really has none."], "caution": "Some of these results are doubtful; see the notes after them.", "values": {"formation_energy_eV_per_atom": -2.705, "energy_above_hull_meV_per_atom": 12, "band_gap_eV": 0.0, "states_at_fermi_level_per_eV_per_atom": 0.1, "unenhanced_sommerfeld_coefficient_mJ_per_K2_per_mol_of_atoms": 0.24, "density_g_per_cm3": 7.17, "volume_Å3_per_atom": 12.15, "magnetic_order": "ferromagnetic", "kind_of_order_is_decided_in_this_method": false, "net_moment_μB_per_formula_unit": 4.0, "dimensions_of_bonding": 3, "is_polar": false, "nearest_neighbours_Å": {"Ni–O": 1.9, "La–O": 2.38}, "neighbours": {"La1": "9 O (1 at 2.38, 4 at 2.53 and 4 at 2.77 Å)", "La2": "12 O (4 at 2.68, 4 at 2.72 and 4 at 2.79 Å) [LaO₁₂ cuboctahedron]", "Ni1": "6 O (2 at 1.90 and 4 at 1.92 Å) [NiO₆ octahedron]", "Ni2": "6 O (4 at 1.92, 1 at 2.00 and 1 at 2.15 Å) [NiO₆ octahedron, uneven bonds]", "O1, O2 and O4": "2 Ni at 1.90 to 2.00 Å (179 to 180° apart) and 4 La at 2.53 to 2.79 Å", "O3": "1 Ni at 2.15 Å and 5 La (1 at 2.38 and 4 at 2.77 Å)"}, "shortest_distances_of_other_pairs_Å": {"La–Ni": 3.17, "La–La": 3.67, "Ni–Ni": 3.85}, "lowest_mixture_of_other_formulas": [{"formula": "LaNiO3", "space_group": "R-3c", "share_of_atoms": 0.588, "formation_energy_eV_per_atom": -2.478, "structure_is_from": "the Materials Project"}, {"formula": "La2O3", "space_group": "P-3m1", "share_of_atoms": 0.294, "formation_energy_eV_per_atom": -3.771, "structure_is_from": "the Materials Project"}, {"formula": "NiO", "space_group": "Fm-3m", "share_of_atoms": 0.118, "formation_energy_eV_per_atom": -1.234, "structure_is_from": "the Materials Project"}], "energy_above_that_mixture_meV_per_atom": 7}, "measured": ["Measured at an unlisted temperature, in space group Cmce: a = 5.413 Å, b = 27.960 Å and c = 5.462 Å (Ling et al., Journal of Solid State Chemistry 152, 517, 2000; COD 1521522). The relaxed volume is the same. The relaxed crystal is more symmetric than the measured one: its cell's shape differs by strains of up to 0.5%, and its atoms are displaced by up to 0.24 Å. The measured crystal has twice as many atoms in its primitive cell.", "Measured on La4Ni3O10 (Fmmm): density 7.16 g/cm³ (powder, 298 K, from literature cell parameters, X-ray density).", "Measured on La4Ni3O10 (Cmce): volume 12.16 Å³/atom (diffraction)."], "structure": {"cell": {"a": 3.846, "c": 27.94}, "sites": [["La", "4e", 0, 0, 0.3017], ["La", "4e", 0, 0, 0.433], ["Ni", "2a", 0, 0, 0], ["Ni", "4e", 0, 0, 0.1397], ["O", "4c", 0, 0.5, 0], ["O", "4e", 0, 0, 0.0682], ["O", "4e", 0, 0, 0.2165], ["O", "8g", 0, 0.5, 0.1392]], "relaxed_in": "r²SCAN+U (U = 2.4 eV on Ni)", "before_relaxation": {"source": "a calculated one from the Materials Project", "space_group": "I4/mmm", "cell": {"a": 3.873, "c": 28.006}, "sites": [["La", "4e", 0, 0, 0.3014], ["La", "4e", 0, 0, 0.4328], ["Ni", "2a", 0, 0, 0], ["Ni", "4e", 0, 0, 0.1403], ["O", "4c", 0, 0.5, 0], ["O", "4e", 0, 0, 0.0686], ["O", "4e", 0, 0, 0.2171], ["O", "8g", 0, 0.5, 0.1398]]}}, "notes_on_the_results": {"notes": ["A learned potential took the relaxation's first steps, and DFT finished it. Its relaxation looked for no distortion of lower symmetry, except any that an order of spins or orbitals brings. A separate calculation of its harmonic phonons, in the same method, gave an imaginary mode. That may mean that the crystal would distort at 0 K, but in a metal or a magnet it can also be only an error of that calculation. These values are for the structure as given.", "Another state ties with parallel spins, which are shown by convention.", "Through its 9 O, La1 shares faces with 5 La and 4 Ni, edges with 4 La, and corners with 8 La and 1 Ni. Through its 12 O, La2 shares faces with 6 La and 8 Ni, and corners with 12 La. Through its 6 O, Ni1 shares faces with 8 La, and corners with 6 Ni (Ni–O–Ni 180°). Through its 6 O, Ni2 shares faces with 8 La, and corners with 1 La and 5 Ni (Ni–O–Ni 179 to 180°).", "The crystal lies 12 meV per atom above another structure of this formula, a measured one (COD 1521522) in space group Cmce. That structure has a formation energy of −2.717 eV per atom and 12.3 Å³ per atom, and is listed with 34 atoms in its primitive cell. On its own mesh of k-points, that structure's gap is zero in r²SCAN+U (a full calculation may find another magnetic order, and a gap that differs by about 1 eV).", "The relaxed crystal is itself among the listed phases, one from the Materials Project, and the Materials Project or the COD lists a sample in its space group.", "The magnetic order is undecided, since the lowest states are too close to rank with confidence.", "The Ni ions lie on a symmetry axis and, by a rough count from the net moment, may have their d level partly filled, and no run started from a Jahn–Teller distortion that alternates from ion to ion. So r²SCAN+U could have missed a gap that needs such a distortion, or an order of the orbitals or charges.", "Occupations of the d shells' natural orbitals, out of 1 for each spin, with U = 2.4 eV on Ni: Ni1, majority 1.00 × 3, 0.87, 0.82 and minority 0.99 × 3, 0.26, 0.23; Ni2, majority 1.00, 0.99 × 2, 0.95, 0.87 and minority 0.99 × 3, 0.21, 0.19.", "The electrons with a U may settle in several states, and this is the lowest that a search found in this cell.", "The crystal comes out as a metal with its U, which suits insulators: a U favours moments, and an order of charges or orbitals that would open a gap can be missed."]}, "run_times": {"relaxation_and_ground_state": ["r²SCAN+U single point, 26 runs: from 7 s (17 atoms, 49 k-points, spin-polarised) to 2.2 min (34 atoms, 100 k-points, spin-polarised, light settings) on 4 vCPUs, summing to 12 min.", "r²SCAN+U single point, 8 runs (spin-polarised): from 11 s (34 atoms, 72 k-points, light settings) to 84 s (68 atoms, 144 k-points, light settings) on 16 vCPUs, summing to 5.2 min.", "r²SCAN+U search for the lowest filling of the orbitals, 3 runs (17 atoms, 25 k-points, spin-polarised, light settings): 10 to 58 s each on 4 vCPUs, summing to 99 s.", "r²SCAN+U relaxation (17 atoms, 200 k-points, spin-polarised, 7 steps): 15 s on 16 vCPUs (AMD EPYC).", "r²SCAN+U single point with band energies, 2 runs (17 atoms, 484 k-points, spin-polarised): 93 s (bands at 7 k-points) and 2.3 min (bands at 119 k-points) on 4 vCPUs (Intel Xeon).", "Together these used 2.6 vCPU-hours."]}}